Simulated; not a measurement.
{"property": "capture of carriers at a defect's level", "host": "monoclinic HfO₂", "formula": "HfO2", "space_group": "P2_1/c", "defect": "Lu on a site of Hf next to W on a site of Hf", "symbol": "Lu_Hf–W_Hf", "level": "(0/-1)", "series": ["Capture at the levels of Lu_Hf–W_Hf in monoclinic HfO₂", "Capture at the (0/-1) level of Lu_Hf in monoclinic HfO₂, alone and with a neighbouring defect", "Capture at the (0/-1) level of W_Hf in monoclinic HfO₂, alone and with a neighbouring defect"], "method": "Every value is calculated by DFT, and not measured, in our plane-wave PAW DFT code. Each is under its method's name: the screened hybrid HSE06; DD-r²SCAN, which is r²SCAN with a share of 1/ε∞ = 0.22 of unscreened exact exchange; the middle-range hybrid HISS; or plain r²SCAN, whose gap is too narrow. The cell has 144 sites, on r²SCAN's lattice, with one mean-value k-point and smooth cutoffs centred on 510 eV (HSE06 and HISS) and 540 eV (DD-r²SCAN and r²SCAN). Each charge's start came from a search of many sites, shapes and spins in r²SCAN and HSE06, on an earlier build. HSE06 relaxed those starts. To find two states that a downhill path joins, one charge's structure is then given the other charge and relaxed. Each method relaxed both states at those spins, and followed each along the line through the minima, with closed shells kept unpolarised. Lower electronic states were searched for at both minima's structures, and not at the other points. The points take a looser SCF tolerance than the default, which moved a test's energy by under 0.2 meV. Where the carrier leaves its orbital on the defect, the difference of the two curves is extended as a straight line. Levels have Kumagai and Oba's correction (Phys. Rev. B 89, 195205), and count from that method's own band edges. The ions beyond the cell are added, as a second vibration that a point charge displaces, to the relaxation energies, Huang–Rhys factors, light, barriers and cross-sections. Cross-sections follow Alkauskas, Yan and Van de Walle (Phys. Rev. B 90, 075202), on each method's anharmonic curves. All take HSE06's electron–phonon coupling with the bands within 26 meV of the edge, uncorrected for the cell's charge, and a point charge's Sommerfeld factor at HSE06's harmonic mean mass. That analysis is by our own code. There is no spin–orbit coupling, dispersion term, vibrational entropy or narrowing of the gap by vibrations.", "lab_check": {"result": "This kind missed most of the marks that were set before it was compared with measurements. Only its levels passed. The figures are HSE06's, mostly for Si, Ge and GaN, and no gate oxide or silicon nitride was checked.", "levels": "Passed in HSE06 and DD-r²SCAN, and missed in the other two. 55 of 57 were found, and missed by 0.13 eV on average (10% of the gap), and by up to 0.67. DD-r²SCAN's missed by 0.13, HISS's by 0.18 and r²SCAN's by 0.28. Differences within a host missed by 0.14 eV, which is 90% of their mean size, though those over 0.2 eV had the right sign in 93% of pairs. The only three in oxides (Ga₂O₃ and ZnO) were all about 0.4 eV too shallow (34 to 71% of their depth). HSE06's gaps of GaN and AlN are 8% too narrow, and the other hybrids' 5 to 16% too wide. Oxides' gaps may be further off.", "relaxation_energies": "Missed. 20 were too large by 0.17 eV on average (53% of the measured mean), as an offset and not a factor, and the other hybrids' were larger still. In GaN about 0.07 eV of that comes from how the measured ones are defined. Changes within a host were good to 28%, and those over 0.1 eV had the right sign in 96% of pairs. Ten phonon energies were 37% too low, largely as they leave out the ions beyond the cell.", "light": "Missed. All 16 energies were too low, by 0.45 eV on average (17%; DD-r²SCAN's missed by 12% and HISS's by 11%) and by up to 1.3 in ZnO, though changes over 0.2 eV within a host all had the right sign. Ten widths in GaN were within 11% on average, but their order was unreliable.", "cross_sections": "Missed badly. 30 of 44 got a value. The 16 that release under three times their relaxation energy were off by a median factor of 10, and by up to 10⁵. The other 14 were off by a median factor of about 6,000, and by up to 10¹⁰ or more, nearly all too low, as were all 7 at attractive centres.", "barriers": "Missed. The cross-sections' own had a value for only 11, which missed by 0.02 eV on average, or as much as their size. Of the 16 classical barriers on the curves, 8 were under 0.1 eV, and the rest were 0.12 to 2.3 eV. So a high barrier or a small cross-section here doesn't show that the real capture is slow."}, "known_error": "A random sample, of 69 levels of 25 defects, was repeated in HSE06 in a cell about twice as large, at one k-point. In gaps over 2 eV the levels moved by 0.3% of the gap on average, the relaxation energies by 1.5% of their mean and the barriers by 5% of theirs. In narrower gaps those were 1.3%, 7% and 27%, the last mostly in a few cases. Cross-sections typically moved under twofold, but at worst by over 10⁵ (in Ge). By the later, fuller set of those repeats, about one in nine distances between the minima, and one in seven Huang–Rhys factors, moved by 10% or more. Searching 26 crossings in all coordinates changed their barriers by about 20% of their mean, and lowered 5 by over 0.1 eV. In a small cell, VASP's HSE06 repeated 172 sums of the two relaxation energies to 0.3% of their mean in the wider gaps, and to 0.5% in the narrower. In one more it ended in another electronic state, and was 55% higher. A barrier that rests on an extended curve is rough. Searching 61 defects again, with three times the random moves, found a lower state at 7 of their 183 stable charges (4%).", "definitions": "Q is the mass-weighted distance along the straight line from the higher charge's minimum (x = 0) to the lower's (x = 1). A charge's relaxation energy is its energy at the other's structure above its own minimum. Its phonon energy is from the cell's curvature along Q about that minimum, and its Huang–Rhys factor counts the phonons in its relaxation. A barrier on the curves is the least classical energy at which the two states meet, with the carrier at its band's edge. Tunnelling or a crossing off the line can make a real activation energy far lower, and a repulsive centre's field adds to it. Marcus's is (released − λ)²/4λ, for the mean relaxation energy λ, where the two are within twofold. A capture is inverted if it releases more than the final charge's relaxation energy. Light's energies are vertical ones, between the level and that band's edge. They're given where they lie in the gap and both charges keep the carrier on the defect, and don't show that it glows. A width is at half height, for a Gaussian. It takes one vibration along the line for all those in the cell, and so is narrower than they would give wherever soft and stiff ones both take part. A cross-section is for direct capture by many phonons alone, into one final structure, and is the coefficient over √(3kT/m), with the density-of-states mass. It leaves out capture through excited or hydrogen-like states, other vibrations, Auger capture and light, so a real one can be far larger. The carrier is taken to be in its band, though many oxides trap holes by themselves. A host's atom between the sites, with an empty site beside it, has sometimes just swung aside by about 1 Å, with its bonds whole. A small v is a vacancy.", "notes_with_values_in_HSE06_unless_they_name_another_method": ["In this host HSE06 traps a hole with no defect, about 0.11 eV from its band's edge. So a defect binds one only by as much as its level is deeper than that."], "band_gap_eV": {"HSE06": 5.72, "DD-r²SCAN": 6.58, "HISS": 6.58, "r²SCAN": 4.59}, "level_above_valence_band_eV": {"HSE06": 3.73, "DD-r²SCAN": 4.03, "HISS": 4.16, "r²SCAN": 3.03}, "distance_between_the_minima_u½Å": {"HSE06": 1.74, "DD-r²SCAN": 1.76, "HISS": 1.69, "r²SCAN": 1.71}, "longest_move_of_an_atom_Å": {"HSE06": 0.1, "DD-r²SCAN": 0.11, "HISS": 0.1, "r²SCAN": 0.1}, "part_of_each_relaxation_energy_from_ions_beyond_the_cell_eV": 0.28, "states": [{"charge": 0, "net_spin_μB": 1, "structure_in_HSE06": "One W lies on a 7-fold site of Hf, with 7 O at 1.91 to 2.21 Å. One Lu lies on a 7-fold site of Hf, with 7 O at 2.13 to 2.33 Å. Those two atoms are 3.30 Å apart.", "relaxation_energy_eV": {"HSE06": 0.95, "DD-r²SCAN": 0.99, "HISS": 1.03, "r²SCAN": 0.88}, "phonon_energy_meV": {"HSE06": 44, "DD-r²SCAN": 45, "HISS": 48, "r²SCAN": 42}, "Huang_Rhys_factor": {"HSE06": 18.0, "DD-r²SCAN": 19.0, "HISS": 19.0, "r²SCAN": 17.0}}, {"charge": -1, "net_spin_μB": 2, "structure_in_HSE06": "One W lies on a 7-fold site of Hf, with 7 O at 1.99 to 2.18 Å. One Lu lies on a 7-fold site of Hf, with 7 O at 2.14 to 2.35 Å. Those two atoms are 3.30 Å apart.", "relaxation_energy_eV": {"HSE06": 0.98, "DD-r²SCAN": 1.03, "HISS": 1.07, "r²SCAN": 0.89}, "phonon_energy_meV": {"HSE06": 43, "DD-r²SCAN": 44, "HISS": 47, "r²SCAN": 42}, "Huang_Rhys_factor": {"HSE06": 19.0, "DD-r²SCAN": 20.0, "HISS": 20.0, "r²SCAN": 18.0}}], "electron_capture": {"reaction": "Lu_Hf–W_Hf(0) + e⁻ → Lu_Hf–W_Hf(-1)", "centre": "neutral", "energy_released_eV": {"HSE06": 1.99, "DD-r²SCAN": 2.55, "HISS": 2.42, "r²SCAN": 1.55}, "barrier_rests_on_an_extended_curve_in": "HSE06", "Marcus's_barrier_eV": {"HSE06": 0.27, "DD-r²SCAN": 0.59, "HISS": 0.45, "r²SCAN": 0.13}, "emitted_light_eV": {"HSE06": 1.01, "DD-r²SCAN": 1.52, "HISS": 1.35, "r²SCAN": 0.66}, "its_width_at_0_K_eV": {"HSE06": 0.55, "DD-r²SCAN": 0.57, "HISS": 0.59, "r²SCAN": 0.52}, "absorbed_light_that_frees_the_carrier_eV": {"HSE06": 2.94, "DD-r²SCAN": 3.54, "HISS": 3.45, "r²SCAN": 2.43}, "direct_multiphonon_cross_section_at_300_K_cm²": {"HSE06": 3.8e-18, "DD-r²SCAN": 1.3e-20, "HISS": 1.7e-19, "r²SCAN": 6.8e-17}, "its_range_among_the_hybrids_in_decades": 2.5, "in_HSE06": {"coupling_eV_per_u½Å": 0.012, "coupling_taken_at": "Lu_Hf–W_Hf(-1)", "Sommerfeld_factor_at_300_K": 1.0, "coefficient_at_300_K_cm³_per_s": 3.6e-11, "cross_section_cm²": {"150 K": 2.2e-18, "450 K": 8.2e-18}, "its_activation_energy_near_300_K_eV": 0.04}}, "hole_capture": {"reaction": "Lu_Hf–W_Hf(-1) + h⁺ → Lu_Hf–W_Hf(0)", "centre": "attractive", "energy_released_eV": {"HSE06": 3.73, "DD-r²SCAN": 4.03, "HISS": 4.16, "r²SCAN": 3.03}, "barrier_rests_on_an_extended_curve_in": "HSE06, DD-r²SCAN, HISS and r²SCAN", "barrier_on_the_curves_eV": {"DD-r²SCAN": "over 2.5", "HISS": "over 2.5"}, "Marcus's_barrier_eV": {"HSE06": 1.98, "DD-r²SCAN": 2.25, "HISS": 2.31, "r²SCAN": 1.31}, "emitted_light_eV": {"HSE06": 2.78, "DD-r²SCAN": 3.04, "HISS": 3.13, "r²SCAN": 2.16}, "its_width_at_0_K_eV": {"HSE06": 0.53, "DD-r²SCAN": 0.53, "HISS": 0.55, "r²SCAN": 0.5}, "absorbed_light_that_frees_the_carrier_eV": {"HSE06": 4.71, "DD-r²SCAN": 5.06, "HISS": 5.23, "r²SCAN": 3.92}, "doubts_on_the_cross_section": "In HSE06 the capture releases over three times its relaxation energy, where one vibration gives far too little, and other routes usually take over. An attractive centre often captures much faster through its hydrogen-like states.", "direct_multiphonon_cross_section_at_300_K_cm²": {"HSE06": "under 1e-24", "DD-r²SCAN": "under 1e-24", "HISS": "under 1e-24", "r²SCAN": "under 1e-24"}, "in_HSE06": {"coupling_eV_per_u½Å": 0.027, "coupling_taken_at": "Lu_Hf–W_Hf(0)", "Sommerfeld_factor_at_300_K": 15.0}}, "agreement_between_methods": {"the_level_lies": {"in the gap's upper half": "HSE06, DD-r²SCAN, HISS and r²SCAN"}, "the_lower_barrier_on_the_curves_is": {"the electron's": "HSE06, DD-r²SCAN, HISS and r²SCAN"}, "the_electron's_capture_is": {"inverted": "HSE06, DD-r²SCAN, HISS and r²SCAN"}, "the_hole's_capture_is": {"inverted": "HSE06, DD-r²SCAN, HISS and r²SCAN"}, "range_of_λ_among_the_hybrids_as_percent_of_its_mean": 8}, "atoms_in_HSE06": {"orbital_that_takes_the_carrier": "By Löwdin's projections at x = 0.5 and one k-point, which can make like atoms differ, it has 68% on W1 (mostly d) and 7% on O2 (mostly p), and 1% on the half of the atoms that is furthest from the defect.", "bonds_and_near_distances_that_change_most_Å_from_0_to_-1": ["O2–W1 1.925 → 2.062", "Hf3–O2 2.154 → 2.042", "O1–W1 1.914 → 1.992", "O4–W1 2.094 → 2.170", "Hf2–O1 2.102 → 2.027", "Hf1–O2 2.177 → 2.102"], "columns": "atom | place at x = 0, in Å from the defect's middle | move to x = 1, in Å | moments at x = 0 and 1, in μB | Bader charges likewise", "nearest_atoms": ["W1 | 1.22 -0.22 1.09 | 0.05 0.04 -0.01 | 0.76 1.52 | 2.88 2.49", "Lu1 | -1.22 0.22 -1.09 | 0.01 -0.01 0.02 | 0.01 0.01 | 2.24 2.24", "O1 | -0.31 0.92 0.92 | -0.08 -0.01 0.00 | 0.04 0.05 | -1.27 -1.31", "O2 | 0.12 -1.63 1.79 | -0.06 -0.04 0.03 | 0.02 0.06 | -1.27 -1.32", "O3 | 0.61 -0.84 -0.67 | -0.02 -0.04 -0.01 | 0.02 0.04 | -1.29 -1.32", "O4 | 2.80 -1.26 0.18 | 0.08 -0.04 -0.06 | 0.01 0.04 | -1.35 -1.38", "O5 | 1.84 1.25 2.47 | 0.04 0.04 0.05 | 0.03 0.04 | -1.36 -1.38", "O6 | -0.03 1.83 -1.82 | 0.01 -0.01 0.00 | 0.00 0.00 | -1.36 -1.37", "O7 | 2.33 -1.18 2.68 | 0.03 0.00 0.00 | 0.01 0.03 | -1.36 -1.38", "O8 | -1.92 -1.28 -2.55 | 0.00 -0.01 0.00 | 0.00 0.00 | -1.41 -1.41", "O9 | 2.29 1.33 -0.08 | 0.01 0.03 0.00 | 0.01 0.03 | -1.38 -1.38", "O10 | -2.78 1.41 -0.02 | -0.04 0.00 -0.01 | 0.00 0.00 | -1.42 -1.42", "O11 | -2.35 -1.35 0.15 | -0.02 -0.01 0.00 | 0.00 0.00 | -1.41 -1.41", "O12 | -2.40 1.33 -2.76 | 0.00 0.00 0.00 | 0.00 0.00 | -1.41 -1.41", "Hf1 | 0.81 -2.34 3.72 | -0.02 0.02 -0.04 | 0.01 0.02 | 2.77 2.77", "Hf2 | -1.65 2.41 1.55 | 0.01 -0.03 -0.01 | 0.01 0.02 | 2.77 2.75", "Hf3 | -1.68 -2.78 1.52 | 0.04 0.02 0.01 | 0.01 0.01 | 2.77 2.76"]}, "curves_in_HSE06": {"columns": "x | Q in u½Å | the cell's energy in eV above its own minimum, of Lu_Hf–W_Hf(0) | of Lu_Hf–W_Hf(-1). Brackets mark a point that the curve leaves out, as one charge's electrons are changing their state there or before it, and a dash one that wasn't obtained.", "points": ["-1.79 | -3.12 | 2.619 | –", "-1.34 | -2.34 | 1.416 | (3.506)", "-0.45 | -0.78 | 0.148 | 1.475", "0.00 | 0.00 | 0.000 | 0.696", "0.25 | 0.44 | 0.044 | 0.390", "0.50 | 0.87 | 0.172 | 0.172", "0.75 | 1.31 | 0.380 | 0.043", "1.00 | 1.74 | 0.665 | 0.000", "1.45 | 2.53 | 1.358 | 0.138", "1.94 | 3.38 | (2.360) | 0.598", "2.44 | 4.25 | – | 1.401", "2.96 | 5.16 | – | 2.604"]}, "host_crystal": {"primitive_cell_Å": ["5.1136 0.0000 -0.0068", "0.0000 5.1816 0.0000", "-0.8647 0.0000 5.2237"], "supercell_matrix": [[-1, 2, -1], [1, 2, 1], [2, -1, -1]], "nearest_image_Å": 12.4, "means_over_directions_in_r²SCAN": {"optical_permittivity": 4.55, "static_permittivity": 17.6, "mean_longitudinal_optical_phonon_meV": 83}, "masses_of_one_band_and_valley_in_HSE06": {"electron": {"density_of_states": 1.6, "harmonic_mean": 1.3}, "hole": {"density_of_states": 3.1, "harmonic_mean": 2.7}}}, "run_times": ["HSE06 relaxation and search for lower electronic states in our DFT code, 3 runs (144 atoms): 41 to 53 s each on one H100.", "HSE06 in our DFT code: both charges' relaxations, the points of both curves, and the searches for lower electronic states (144 atoms): 444 s on one H100.", "HSE06 relaxation of the perfect supercell, and band edges in the primitive cell, in our DFT code (144 atoms): 19 s on one H200.", "HSE06 electron–phonon couplings with the band edges in our DFT code (144 atoms): 232 s on one H100.", "DD-r²SCAN in our DFT code: both charges' relaxations, the points of both curves, and the searches for lower electronic states (144 atoms): 402 s on one H100.", "DD-r²SCAN relaxation of the perfect supercell, and band edges in the primitive cell, in our DFT code (144 atoms): 17 s on one H200.", "HISS in our DFT code: both charges' relaxations, the points of both curves, and the searches for lower electronic states (144 atoms): 400 s on one H100.", "HISS relaxation of the perfect supercell, and band edges in the primitive cell, in our DFT code (144 atoms): 49 s on one H200.", "r²SCAN in our DFT code: both charges' relaxations, the points of both curves, and the searches for lower electronic states (144 atoms): 1,509 s on 32 vCPUs (AMD EPYC 9755).", "r²SCAN relaxation of the perfect supercell, and band edges in the primitive cell, in our DFT code (144 atoms): 20 s on 32 vCPUs (AMD EPYC)."]}